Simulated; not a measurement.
{"formula": "LiSrAl3N4", "space_group": "P-1", "property": "the gap and the moments in HISS, a hybrid with two range separations", "method": {"name": "a middle-range hybrid, starting from the crystal as relaxed in r²SCAN", "program": "dft", "run_in": "HISS", "in_general": "HISS has exact exchange only at middle range (Lucero et al., 2012). Spin–orbit coupling and zero-point motion are left out. Allowing for those, in our tests it usually beat HSE06 in main-group semiconductors above 1.5 eV (tetrahedral ones mostly within 0.3), copper and silver halides, and wide-gap ionic crystals, though there it stays too narrow. Narrower gaps were too wide, and transition-metal oxides' by up to 3 eV. The DFT code gives the levels and the moments, and our own scripts find the band edges among them.", "caveats": ["The authors of HISS fitted its three parameters partly to the band gaps of a small set of solids, and this crystal may have been among them."]}, "notes": ["The DFT code calculated the crystal as relaxed in r²SCAN, with no atom moved, in HISS, which has exact exchange only at middle range, on PBE: at most 36%, where two electrons are 0.8 Å apart, and none where they meet or are far apart."], "values": {"band_gap_by_HISS_in_eV": 4.75, "excess_of_the_least_direct_gap_over_the_band_gap_by_HISS_in_eV": 0.31}, "structure": {"cell": {"a": 5.838, "b": 7.473, "c": 9.917, "alpha": 83.63, "beta": 76.83, "gamma": 79.59}, "sites": [["Li", "2i", 0.0313, 0.1738, 0.3881], ["Li", "2i", 0.2897, 0.3203, 0.8552], ["Sr", "2i", 0.4762, 0.1159, 0.1283], ["Sr", "2i", 0.4957, 0.366, 0.3727], ["Al", "2i", 0.031, 0.939, 0.1244], ["Al", "2i", 0.0524, 0.4543, 0.6232], ["Al", "2i", 0.0635, 0.7035, 0.8669], ["Al", "2i", 0.3216, 0.057, 0.6003], ["Al", "2i", 0.325, 0.5597, 0.1019], ["Al", "2i", 0.3318, 0.7915, 0.3525], ["N", "2i", 0.1144, 0.4171, 0.2202], ["N", "2i", 0.1263, 0.145, 0.9957], ["N", "2i", 0.1507, 0.6324, 0.4716], ["N", "2i", 0.1589, 0.9093, 0.7387], ["N", "2i", 0.3018, 0.7908, 0.1674], ["N", "2i", 0.331, 0.2952, 0.6438], ["N", "2i", 0.3373, 0.0228, 0.4117], ["N", "2i", 0.3488, 0.5686, 0.9075]], "relaxed_in": "r²SCAN", "starting_structure": "a calculated one from the Materials Project"}, "notes_on_the_results": {"notes": ["Band gap (HISS): 4.75 eV, indirect, from a point near k = (0.13, 0.33, 0.5) to the zone-boundary point k = (0.5, 0.5, 0.5). The least direct gap is 5.06 eV, at a point near k = (0.22, 0.39, 0.54). r²SCAN's own gap is 3.45 eV, and its least direct gap is 3.65 eV. Here k is in the reciprocal axes of the conventional cell."]}, "run_times": {"this_calculation": ["HISS single point with band energies (36 atoms, 18 k-points, bands at 8 k-points): 3.7 min on 16 vCPUs (AMD EPYC)."]}}